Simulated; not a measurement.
{"fragment": "CHCHCHCHCH", "formula": "C5H5", "face": "Rh(100)", "about": "Part of a network of reactions for the thermal atomic layer deposition of Rh on itself. The slab was cut from the crystal at rev-vdW-DF2's lattice (a = 3.811 Å), and is 7.6 Å thick, with its lowest 60% of atoms held. In rev-vdW-DF2 its surface energy is 14% above that of the lowest face that was tried, (111). In rev-vdW-DF2's tests of this slab with Cl, CO and an adatom, a finer k-mesh than the energies' moved an energy of adsorption by up to 0.01 eV (0.6%), a wider cell (where the site was the same) by 0.007 eV (0.4%), and more held layers by 0.02 eV (1.1%), where the percentages are of those energies' mean size.", "method": "Plane-wave PAW DFT. rev-vdW-DF2 made the structures and vibrations, from starts that learned potentials proposed, and r²SCAN+rVV10, optB88-vdW and RPBE are single points on those structures. optB88-vdW is close kin to rev-vdW-DF2, so their agreement shows little, and RPBE has no dispersion, so it binds large fragments too weakly. A star marks what is adsorbed. Each fragment is alone in its cell on a clean face, where a film that grows is crowded and rough. Energies are electronic, with no zero-point energy unless they say so. The slab is Rh80, with its lowest 48 atoms held, in a cell of 1.16 nm² by 22.5 Å, with a dipole correction. Its k-mesh is 2×2 shifted for structures and 3×3 for energies, which are extrapolated from a Gaussian smearing of 0.2 eV. Each energy had a search for lower electronic states. rev-vdW-DF2's also tested for a magnet, and the other methods have spin only where it found one. Free molecules and solids were relaxed in rev-vdW-DF2 too, in cells and meshes of their own, and each method has one cutoff for them and the slab. Atoms count as bonded within 1.22 times the sum of their covalent radii plus 0.1 Å, and hollows of different stacking aren't told apart. Wavenumbers are with the slab held still, so by the reduced mass the stretch of a bond to one of its atoms is too low, by up to about half where that atom is much the lighter.", "search": "The learned potential PET-MAD relaxed 112 starts, which were made by docking it at random sites. It then tried 96 changes to the lowest. Another learned potential relaxed 144 more starts. DFT relaxed 5 of the proposed structures.", "known_errors": ["Against 9 binding energies of H, O and small molecules on Ru, Rh and Ir, derived from measurements, the mean absolute error was 0.33 eV (29% of the mean size) in rev-vdW-DF2, 0.49 (43%) in r²SCAN+rVV10, 0.33 (29%) in optB88-vdW and 0.29 (25%) in RPBE. In rev-vdW-DF2, all of them were too strong. RPBE's error is mostly that of NH₃ and two alkanes, which it binds too weakly or not at all. In rev-vdW-DF2, 7 differences between them of over 0.2 eV (0.61 on average) were 25% off, and 100% had the right sign. So rev-vdW-DF2 missed our pass mark (0.2 eV and 25%, with differences under 50% off and 85% right in sign). Trends between faces are barely tested. No measured case had a halogen, a precursor or a large ligand, or was on Mo or a compound.", "A random 75 early fragments were searched again, about three times as hard and from another seed. In rev-vdW-DF2 that found a state over 0.1 eV lower (3% of a mean formation energy) in 6 of them, by at most 0.8 eV. The larger ones among them had had about 50 to 65 starts on PET-MAD, where later ones have 112."], "first_starts_that_became_something_else_on_PET-MAD": {"CHCHCHCHC* + H*": 11, "(Cp)*": 5, "CHCHCCHCH* + H*": 3, "CHCHCHCCH* + H*": 2, "others": 3}, "formation_energy_eV": {"reaction": "5 CH4(g) → CHCHCHCHCH* + 7.5 H2(g)", "rev-vdW-DF2": 3.69, "r²SCAN+rVV10": 3.97, "optB88-vdW": 3.84, "RPBE": 5.77, "range": "2.08 eV, 48% of their mean size (0.28 eV without RPBE)", "signs": "agree"}, "in_rev-vdW-DF2": {"bonded": "C to 2 Rh (×5); H to 1 Rh", "bonds_to_the_slab_Å": {"C1–Rh(s)": [2.03, 2.07], "C3–Rh(s)": [2.44, 2.5], "C5–Rh(s)": [2.11, 2.25], "H6–Rh(s)": [1.81], "C7–Rh(s)": [2.43, 2.5], "C9–Rh(s)": [2.03, 2.07]}, "own_bonds_Å": {"C1–C3": 1.44, "C3–C5": 1.45, "C5–H6": 1.18, "C5–C7": 1.45, "C7–C9": 1.44}, "bader_charge_e": -0.51, "bader_charges_e": {"C1": -0.23, "C3": -0.07, "C5": -0.17, "C7": -0.07, "C9": -0.23}, "work_function_eV": {"clean": 5.37, "with_it": 4.72}, "d_band_centre_of_the_bonded_atoms_when_clean_eV": -1.69, "largest_move_of_a_slab_atom_Å": 0.12, "wavenumbers_cm-1": "117 221 268 290 358 376 449 482 502 530 574 703 704 808 845 939 945 1028 1112 1130 1160 1162 1292 1327 1366 2128 2977 2977 3009 3011", "poses_and_their_eV_above_it_on_the_structures_mesh": [["C to 2 Rh (×5); H to 1 Rh", 0.0], ["C to 2 Rh (×4); C to 1 Rh", 0.03], ["C to 2 Rh (×2); C to 1 Rh (×3)", 0.04], ["C to 2 Rh (×3); C to 1 Rh (×2); H to 1 Rh", 0.07]], "structure_Å": "C1 0.00 0.00 1.62; H2 -0.83 0.05 2.34; C3 1.23 0.64 1.99; H4 1.21 1.44 2.74; C5 2.52 0.04 1.68; H6 2.52 -1.13 1.79; C7 3.80 0.64 1.99; H8 3.83 1.44 2.74; C9 5.04 0.00 1.62; H10 5.87 0.05 2.34; Rh(s) -0.17 -1.34 0.11; Rh(s) -0.20 1.37 0.08; Rh(s) 2.52 1.41 0.07; Rh(s) 2.52 -1.47 0.01; Rh(s) 5.24 1.37 0.08; Rh(s) 5.22 -1.34 0.11"}, "run_times": ["a search for a fragment's poses with the learned potential PET-MAD (90 atoms): 571 s on 16 vCPUs (Intel Xeon).", "relaxations with a learned potential, and not DFT (90 atoms): 19 s on one shared H100.", "rev-vdW-DF2 relaxation of a slab, 6 runs (80 to 90 atoms): 67 to 192 s each on 16 vCPUs (AMD EPYC, Intel Xeon).", "rev-vdW-DF2 single point on a slab, with a search for lower electronic states, 4 runs (80 to 90 atoms): 26 to 708 s each on 16 vCPUs (AMD EPYC, Intel Xeon).", "r²SCAN+rVV10 single point on a slab, with a search for lower electronic states, 2 runs (80 to 90 atoms): 185 to 309 s each on 16 vCPUs (AMD EPYC, Intel Xeon).", "optB88-vdW single point on a slab, with a search for lower electronic states, 2 runs (80 to 90 atoms): 54 to 98 s each on 16 vCPUs (AMD EPYC, Intel Xeon).", "RPBE single point on a slab, with a search for lower electronic states, 2 runs (80 to 90 atoms): 41 to 50 s each on 16 vCPUs (AMD EPYC, Intel Xeon).", "rev-vdW-DF2 force constants of an adsorbate by finite differences in the DFT code, 2 runs (90 atoms): 778 to 1,233 s each on 16 vCPUs (Intel Xeon)."]}